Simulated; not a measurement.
{"formula": "CoNi2IrAl4", "space_group": "R-3m", "property": "magnetic ground state among collinear orders", "method": {"name": "r²SCAN", "program": "dft", "known_error": "On metals of V to Ni other than oxides and halides in our tests, it told rightly whether a magnet has a net moment or is an antiferromagnet in 82 of 96, made strong magnets' net moments 14% too large on average, and gave moments to 13 of 22 that have no magnetic order. Its competing phases and elements may have used any of our builds. Put on one zero, their energies agreed within 0.13 meV per atom in nine of ten, but about one magnetic run in fifty ended in another state."}, "notes": ["The moments are spins alone, and a site's is that within a sphere whose radius is about 0.4 of its atom's shortest bond.", "The values with spin–orbit coupling rest on a further run, with no atom moved and the spins started along c. All the others leave it out.", "Moments that are too large can reverse the polarisation's sign, as they do in iron.", "r²SCAN puts the magnetic metals Cr, Fe and Co too low in energy beside many of their compounds, so one that has been made can seem unstable, most of all where that element is among its competing phases.", "In our tests r²SCAN made most magnetic metals' net moments too large, a few by over half. A weak moment can be several times too large, and even a large one may not be real."], "caution": "Some of these results are doubtful; see the notes after them.", "structure": {"cell": {"a": 4.112, "c": 20.135}, "sites": [["Co", "3a", 0, 0, 0], ["Ni", "6c", 0, 0, 0.2497], ["Ir", "3b", 0, 0, 0.5], ["Al", "6c", 0, 0, 0.1223], ["Al", "6c", 0, 0, 0.3725]], "relaxed_in": "r²SCAN", "starting_structure": "a calculated one from the Alexandria database"}, "values": {"magnetic_order": "ferromagnetic", "kind_of_order_is_decided_in_this_method": true, "net_moment_μB_per_formula_unit": 2.0, "magnetisation_T": 0.24, "site_moments_μB": {"Co": 1.23, "Ni": 0.4, "Ir": 0.14}, "spin_polarisation_at_fermi_level_percent": -21, "with_spin_orbit": {"sizes_of_spin_moments_μB": {"Co": 1.22, "Ni": 0.39}, "net_spin_moment_μB_per_formula_unit": 1.97}, "without_it_on_the_same_k_points": {"sizes_of_spin_moments_μB": {"Co": 1.22, "Ni": 0.39}, "net_spin_moment_μB_per_formula_unit": 1.97}, "list_of_orders": [{"order": "parallel spins", "energy_meV_per_magnetic_atom": 0}, {"order": "spins opposed in none of the Co–Co pairs at 4.11 Å and 1/4 at 7.12 Å", "energy_meV_per_magnetic_atom": 11.8}, {"order": "spins opposed in none of the Co–Co pairs at 4.11 Å and half at 7.12 Å", "energy_meV_per_magnetic_atom": 24}, {"order": "spins opposed in 2/3 of the Co–Co pairs at 4.11 Å and half at 7.12 Å", "energy_meV_per_magnetic_atom": 56}]}, "ground_state": {"method": "r²SCAN", "program": "dft", "energy_above_hull_meV_per_atom": 32}, "notes_on_the_results": {"notes": ["By their coarse meshes of k-points, the list's energies can be several meV off.", "The polarisation is averaged over about 0.1 eV, and is negative since it favours the minority spin.", "This is the lowest state found from nine collinear starts. The list's distances and energies, per Co, are from rougher runs with fewer k-points, on the structure relaxed from parallel spins. With the full k-points, and relaxed only where that promised a gain, the best other state of short period (spins opposed in none of the pairs at 4.11 Å and half at 7.12 Å) lies 12.4 meV per Co higher. An order that turns over less often, as with two layers up and two down, or unevenly, as with one spin in four, lies closer to parallel spins, at +8.1 meV per Co with the full k-points, but isn't counted as the best other state. The list leaves out further states, from +66 up."]}}